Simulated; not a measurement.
{"formula": "Ba5P5I3", "space_group": "C2/m", "property": "lattice thermal conductivity", "of": {"temperature_K": 600}, "method": {"name": "the phonons' Boltzmann equation by relaxation times, with three-phonon and isotope scattering but none by electrons, and wave-like tunnelling between branches, on forces from r²SCAN+rVV10", "program": "The DFT code and phono3py 4.13, with our own scripts for the force constants", "known_error": "In our tests near 300 K, some in PBEsol, crystals that were too anharmonic for this method or had imaginary modes came out at 0.3 to 4 times the measured value."}, "notes": ["An element's sites are numbered in the order in which the structure lists them.", "The supercells' electrons are smeared by 0.2 eV, which weakens any anomaly that comes from the Fermi surface.", "Wavevectors q are in the reciprocal axes of the conventional cell.", "The values leave out spin–orbit coupling."], "caution": "Some of these results are doubtful; see the notes after them.", "structure": {"cell": {"a": 42.621, "b": 4.548, "c": 9.428, "beta": 92.5}, "sites": [["Ba", "4i", 0.0413, 0, 0.3492], ["Ba", "4i", 0.0594, 0, 0.794], ["Ba", "4i", 0.2604, 0, 0.2243], ["Ba", "4i", 0.3422, 0, 0.9506], ["Ba", "4i", 0.3612, 0, 0.4155], ["P", "4i", 0.1303, 0, 0.8262], ["P", "4i", 0.1797, 0, 0.7835], ["P", "4i", 0.2093, 0, 0.9746], ["P", "4i", 0.436, 0, 0.4415], ["P", "4i", 0.4854, 0, 0.3959], ["I", "4i", 0.1245, 0, 0.2979], ["I", "4i", 0.29, 0, 0.605], ["I", "4i", 0.4494, 0, 0.932]], "relaxed_in": "r²SCAN+rVV10", "starting_structure": "a measured one from the Crystallography Open Database"}, "values": {"conductivity_W_per_m_K": null}, "ground_state": {"method": "r²SCAN+rVV10", "program": "dft", "energy_above_hull_meV_per_atom": 0, "magnetic_order": "none"}, "notes_on_the_results": {"notes": ["The conductivity isn't settled, since the fitted force constants give imaginary phonons, among them one of 3i cm⁻¹ at q = (1/2, 0, −1/12) (in the Brillouin zone of C2/m), moving the atoms mostly along a, with 83% of its kinetic energy on I (73% on I3) and 14% on Ba, which may be the fit's error or a real instability.", "With the imaginary modes simply left out, phono3py gives 0.32 W/(m K) at 600 K, as a mean over directions, with principal values from 0.25 to 0.41. That is by relaxation times and tunnelling, and without four-phonon scattering. It may be far off, and counts as no value. In our test in DFT, five real crystals with modes of up to 110i cm⁻¹ came out at 0.3 to 1.9 times their measured conductivities.", "In r²SCAN+rVV10 the crystal has no gap, or one of under 0.1 eV. Heat that electrons carry, which is most of a good metal's, is left out, and so is their scattering of phonons. In our test, InAs, InSb and black phosphorus, whose calculated gaps are under 0.1 eV, came within 13% of their measured conductivities. Cu, TiC and θ-TaN came within 15% of the lattice's part in published calculations that have that scattering, but W was 4 times as high. Al was about 2 to 3.5 times as high as published even without it. TiN, HfN, TaC and NbC, which were checked for their high values, were 4 to 9 times as high as published lattice parts.", "In its harmonic spectrum, by frozen waves, a mode at Γ or on the zone's boundary is too soft, beside the calculation's noise, to be sure of its frequency or that it's real."]}, "run_times": {"this_property": ["Drawing of randomly displaced supercells: 2 s on 4 vCPUs (AMD EPYC).", "r²SCAN+rVV10 single point, 74 runs: from 18 s (78 atoms, 6 k-points) to 6.4 min (130 atoms, 12 k-points) on 16 vCPUs, summing to 3.2 h.", "phono3py, harmonic phonons, after a fit of force constants to given forces (26 atoms, 270 q-points): 4.1 min on 16 vCPUs (AMD EPYC).", "phono3py, phonon Boltzmann transport by relaxation times with three-phonon scattering, after a fit of force constants to given forces (26 atoms, 270 q-points): 9.3 min on 16 vCPUs (AMD EPYC).", "Together these used 55 vCPU-hours."]}}